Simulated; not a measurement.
{"formula": "Sr2Al2SiO7", "space_group": "P2_1", "property": "second-order optical susceptibility", "method": {"name": "r²SCAN perturbation theory to third order, for the electrons at low frequency with the ions held", "program": "The DFT code, with our own scripts for the figures over directions", "known_error": "In our tests on 17 crystals with gaps over 1.5 eV in r²SCAN, a main entry was typically 15% from the one measured with infrared light and at worst 3 times it, in NaNO₂, and small entries were far rougher."}, "notes": ["The response has local fields but no excitons, and keeps r²SCAN's own gap, which is about 5.0 eV on its k-mesh, though a mesh can miss the band edges.", "d is half of χ⁽²⁾, in Voigt's notation with x, y and z along a, b and c. Symmetry, and Kleinman's at low frequency, gives the entries that aren't listed, and all change sign in the inverted crystal.", "A powder's d is Kurtz and Perry's root mean square over orientations, which ignores phase matching. The largest d is a size, without its sign.", "Miller's ratio is the powder's d over the cube of the mean linear susceptibility.", "The remaining notes are on the crystal's structure and ground state.", "The gap in r²SCAN is typically 20 to 30% too narrow, by our tests."], "structure": {"cell": {"a": 5.268, "b": 7.836, "c": 7.846, "beta": 89.62}, "sites": [["Sr", "2a", 0.0042, 0, 0.0976], ["Sr", "2a", 0.0164, 0.6779, 0.4224], ["Al", "2a", 0.4669, 0.4763, 0.6074], ["Al", "2a", 0.499, 0.3344, 0.2466], ["Si", "2a", 0.4571, 0.1924, 0.8915], ["O", "2a", 0.2077, 0.9774, 0.388], ["O", "2a", 0.2392, 0.6932, 0.1045], ["O", "2a", 0.3141, 0.6655, 0.6788], ["O", "2a", 0.3186, 0.42, 0.4139], ["O", "2a", 0.3196, 0.2529, 0.0718], ["O", "2a", 0.3274, 0.0066, 0.8467], ["O", "2a", 0.3386, 0.3222, 0.7499]], "relaxed_in": "r²SCAN", "starting_structure": "a calculated one from the Materials Project"}, "values": {"powder_d_pm_per_V": 0.21, "largest_d_with_pump_and_harmonic_polarised_alike_pm_per_V": 0.34, "light_polarised_for_that_d": "at θ = 73° from z and φ = 127° from x", "d_pm_per_V": {"d22": -0.28, "d14": 0.16, "d16": -0.14, "d23": 0.11}, "refractive_indices_for_light_polarised": {"at θ = 46° from z and φ = 180° from x": 1.671, "along b": 1.672, "at θ = 44° from z and φ = 0° from x": 1.673}, "miller_ratio_pm_per_V": 0.037}, "ground_state": {"method": "r²SCAN", "program": "dft", "energy_above_hull_meV_per_atom": 0, "magnetic_order": "none"}, "run_times": {"this_property": ["r²SCAN DFPT Raman tensors and χ⁽²⁾ with their ground state (24 atoms, 12 k-points, 36-point k-mesh for the density and further k-points of its own for the field's response): 83 s on 16 vCPUs (AMD EPYC)."]}}